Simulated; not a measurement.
{"formula": "SrAu2Zn2In", "space_group": "P-3m1", "property": "orbital make-up of the electronic states", "method": {"name": "r²SCAN, with Löwdin's projections of the states", "program": "our DFT code", "known_error": "In our tests on 61 crystals, our DFT code and VASP agreed within 0.05 eV on a centre and 1 point on a share nine times in ten, but another choice of orbitals often changes a share by 10 to 60% of itself, and typically moves a centre by 0.1 eV, or by 0.3 for an early metal's d and 0.7 for a metal's p."}, "notes": ["Our DFT code projects the states on free atoms' orbitals, made orthogonal by Löwdin's method, and our own script averages over energy, so counts and shares are approximate.", "A shell's centre is the mean energy of the middle 80% of its filled states, over all its element's atoms, and its marks are the means around their 10% and 90% points. Its count includes its share of the bonds, so a formally empty shell has one too.", "In our tests against measurement (in arXiv:1505.05245 and arXiv:2007.11150), r²SCAN put the d states of Zn and Cd 1.6 to 3.2 eV too high.", "Energies are from the Fermi level, and states are counted down to −12 eV, or −17 for Zn 3d, In 5s and In 5p. A shell may have gaps between its marks, so its centre is a mean and needn't be a level. Weight in a distant band can pull a mark far out, and the centre too.", "Densities of states are of both spins, and are converged to about 5%, except beside narrow peaks and in dips. Those at the Fermi level are averaged over about 0.1 eV, so beside a steep edge they take in its tail.", "The rest of the states lies in shells that aren't named, such as most elements' outer s, or in no orbital, as between the atoms. Most metals' empty p shells aren't projected on, so their neighbours' counts and shares take in part of that weight.", "The empty d shell of Sr is projected on for the shares, and not for the counts.", "The d shell of Sr is wide enough to take in part of the neighbours' states, so its weight at the Fermi level can be too high.", "These states are calculated without spin–orbit coupling, which would split Au 5d and In 5p."], "values": {"filled_shells": {"Au 5d": {"electrons_per_atom": 9.7, "centre_eV": -4.93, "lower_mark_eV": -6.3, "upper_mark_eV": -4.1}, "Zn 3d": {"electrons_per_atom": 10.0, "centre_eV": -7.63, "lower_mark_eV": -7.8, "upper_mark_eV": -6.9}, "In 5s": {"electrons_per_atom": 1.6, "centre_eV": -5.68, "lower_mark_eV": -9.1, "upper_mark_eV": -1.6}, "In 5p": {"electrons_per_atom": 3.0, "centre_eV": -3.47, "lower_mark_eV": -7.6, "upper_mark_eV": -0.4}}, "states_at_the_fermi_level_per_eV_per_atom": 0.34, "mean_states_per_eV_per_atom_in_ranges_from_the_fermi_level": {"−1.5 to 0 eV": 0.33, "−0.3 to 0 eV": 0.37, "0 to 0.3 eV": 0.34, "0 to 1.5 eV": 0.36}, "shares_at_the_fermi_level_percent": {"In 5p": 28, "Sr 4d": 25, "Au 5d": 6, "In 5s": 2, "Zn 3d": 1, "the rest": 38}, "states_at_the_fermi_level_per_eV_per_atom_of_its_element": {"Sr 4d": 0.52, "Au 5d": 0.063, "Zn 3d": 0.007, "In 5s": 0.043, "In 5p": 0.57}}, "structure": {"cell": {"a": 4.485, "c": 7.446}, "sites": [["Sr", "1a", 0, 0, 0], ["Au", "2d", "1/3", "2/3", 0.2977], ["Zn", "2d", "1/3", "2/3", 0.7016], ["In", "1b", 0, 0, 0.5]], "relaxed_in": "r²SCAN", "starting_structure": "a calculated one from the Alexandria database"}, "ground_state": {"method": "r²SCAN", "program": "our DFT code", "energy_above_hull_meV_per_atom": 47, "magnetic_order": "none"}, "notes_on_the_results": {"notes": ["Within 1.5 eV of the Fermi level the density of states, per eV and atom and averaged over about 0.1 eV, is highest (0.38) at −0.20 eV. Within 1.5 eV of the Fermi level it is lowest (0.28) at the lower end of that range."]}, "run_times": {"this_property": ["Our DFT code, r²SCAN single point with density of states, 2 runs (6 atoms, 405 k-points, 2,601-point k-mesh for the density of states): 11 to 15 s each on 16 vCPUs (AMD EPYC).", "Of these, the runs added for the analysis of the shells (methods run: r²SCAN) used 4.0 vCPU-minutes.", "Of these, the runs added for the analysis of the Fermi level (methods run: r²SCAN) used 2.9 vCPU-minutes.", "A calculation may also rest on runs that weren't added for it."]}}